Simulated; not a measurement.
{"formula": "HoBi", "space_group": "Fm-3m", "property": "Bader charges", "method": {"name": "r²SCAN+rVV10, with Bader's analysis of the density", "program": "our DFT code", "known_error": "In our tests on ten compounds of lanthanides with 4f in the core, our DFT code's charge on the lanthanide was 0.03 to 0.08 e higher than VASP's, and no other element's differed by more."}, "notes": ["A Bader charge is not an oxidation state: in a salt it's usually smaller, and in an alloy it also counts how the atoms share the space.", "Our own script averages the atoms' charges, and gives any maximum of the density on a bond between two like atoms of a non-metal or metalloid to those atoms.", "Electrons between the atoms, as in an electride, count as an atom's unless the density has a maximum there.", "The values leave out spin–orbit coupling.", "The remaining notes are on the crystal's structure and ground state.", "Ho is calculated as trivalent, with its 4f electrons held in the core, so their moment and levels are left out. Its PAW file is pslibrary's, regenerated with an added f projector that was set by agreement with VASP.", "The ground state's values with spin–orbit coupling are our DFT code's without it, plus the changes that VASP finds in r²SCAN, since our DFT code can't add it with our PAW files that hold 4f electrons in the core."], "structure": {"cell": {"a": 6.24}, "sites": [["Ho", "4a", 0, 0, 0], ["Bi", "4b", 0.5, 0.5, 0.5]], "relaxed_in": "r²SCAN+rVV10", "starting_structure": "a measured one from the Crystallography Open Database"}, "values": {"mean_charges_e": {"Ho": 1.62, "Bi": -1.62}, "mean_basin_volumes_Å3": {"Ho": 18.3, "Bi": 42.4}}, "ground_state": {"method": "r²SCAN+rVV10", "program": "our DFT code", "energy_above_hull_meV_per_atom": 0, "magnetic_order_without_4f_moments": "none"}, "run_times": {"this_property": ["Our DFT code, r²SCAN+rVV10 single point with Bader charges (2 atoms, 15×15×15 k-mesh): 6 s on 4 vCPUs (AMD EPYC)."]}}